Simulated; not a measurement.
{"material": "amorphous SiO₂/largely crystalline HfO₂ with an oxide layer of 75% Ti and 25% Nb", "family": "dipole layers between amorphous silica and largely crystalline hafnia", "design": {"dopant": "Ti", "codopant": "Nb", "share": 25}, "added_cations_1e14_per_cm2": {"Nb": 1.81, "Ti": 5.44}, "method": "Learned potentials made this structure. NEP89 quenched the two films, and PET-MAD relaxed them, and then, with every mass set to 25 u, melted the middle of the stack at 5000 K, held it at 3200 K for 4.5 ps, cooled it to 1400 K in 9 ps and then to 100 K, and relaxed it. r²SCAN at 500 eV (PAW, Γ point, dipole correction) then relaxed it for up to 12 steps, towards 0.12 eV/Å. Atoms tagged 0 stayed where the potentials put them, and those tagged 2 moved as one body. The undoped stacks' and crystalline oxides' values were calculated beforehand in the DFT code, with the same PAW files. A threshold shift is the vacuum step of a blank, which is the same stack with a layer of HfO₂, less this stack's.", "check_against_measurements": "This method missed its check: for six elements, differences between mean shifts were 0.32 V off, where 0.25 was allowed and predicting no change gives 0.44. That supports a large change's direction, and not its size. The other quantities are unchecked. No measured shift was compared for Nb. Measured with Ti alone, in other stacks: about +0.25 V for 1 nm of its oxide (Maeng et al., Applied Physics Letters 96, 082905, 2010).", "limits": "There is no silicon channel, gate metal or fixed charge, and the layer was put at the interface by hand. The potentials have no explicit long-range electrostatics. PET-MAD's energies favour large dipoles more than r²SCAN's do, so it probably exaggerates differences between layers. The slab's free faces can set its gap. The melt's height is fixed by an assumed volume for each oxide, which the added thickness mostly repeats.", "note": "This is one small glass. Its step scatters from glass to glass by 0.6 to 1.2 V, depending on the layer, so only the mean of many is a prediction. A state's shares are as the DFT code divides it among the atoms, and another division would give other shares.", "zero_of_the_shifts": "The blank only adds HfO₂ to HfO₂, which should shift nothing, yet its vacuum step lies 0.26 ± 0.05 V from that of the stack with no layer, for an unknown cause. So the zero of these shifts is unsure by about that much, and those from the blank were mostly more negative than the measured ones. This layer's mean shift is negative from the blank and positive from the stack with no layer, so the calculation doesn't show which way it moves a threshold.", "threshold_shift_of_all_cells_V": {"mean": -0.107, "standard_error": 0.066, "cells": 125, "mean_from_the_stack_with_no_layer": 0.155}, "r2SCAN": {"vacuum_step_hafnia_less_silica_eV": -0.826, "slab_gap_eV": 2.786, "highest_filled_state_shares": {"O": 0.93, "Si": 0.0, "Hf": 0.05, "Ti": 0.02, "Nb": 0.0}, "lowest_empty_state_shares": {"O": 0.23, "Si": 0.01, "Hf": 0.02, "Ti": 0.55, "Nb": 0.2}, "threshold_shift_V": -0.763, "largest_force_left_eV_per_angstrom": 0.216, "dopants": {"Nb": {"effective_coordination_number": 5.0, "oxygen_bond_angstrom": 1.929, "share_of_its_oxygens_on_Si": 0.44, "share_of_its_oxygens_on_Hf": 0.11}, "Ti": {"effective_coordination_number": 4.72, "oxygen_bond_angstrom": 1.889, "share_of_its_oxygens_on_Si": 0.29, "share_of_its_oxygens_on_Hf": 0.43}}, "Si_O_Si_bridges": 43, "oxygens_on_one_Si": 10, "O_O_bonds": 0}, "structure_from_the_learned_potentials": {"cell_angstrom": [10.5, 10.5, 29.0], "elements": "O Si O O Si O O O O O O O Si Si O O Si Si O O Si O O O O O O Si Si O Si Si O Si Si Si O Si O O O Si Si O O O O O Si Si O O Si Si O O O O O O Si O O O O Si O O O O Si O O O O Hf O O Hf O O O O O O O Hf O O O O O O Hf O O O O Hf O O O Hf Hf O O Hf Hf O O O O O O O O Hf O Hf O Hf Hf O Hf O Hf O Hf O Hf Hf O Hf O O Hf O Hf Hf O O Hf O Hf Ti O O O O O Nb O O Ti O Nb O O O O O Ti Ti Ti O O Ti O O", "tags": "1110101000100111000001001001111110110001010111110001001000010100101100101222221122111122212121221122121111222111111212221222212121112121222112111111111111111111111111111", "positions_angstrom": [[2.309, 5.252, 9.951], [1.774, 6.493, 10.818], [9.576, 2.183, 11.342], [10.174, 3.996, 5.186], [5.348, 2.827, 10.977], [6.128, 1.006, 5.664], [5.418, 1.578, 9.947], [4.032, 7.667, 8.287], [0.287, 7.834, 7.502], [8.171, 8.088, 7.852], [5.327, 10.424, 12.817], [9.475, 1.37, 5.577], [5.433, 10.312, 6.558], [3.342, 4.096, 9.471], [9.793, 8.838, 9.824], [6.885, 2.853, 11.555], [9.619, 8.668, 8.252], [2.504, 10.096, 6.82], [2.319, 4.42, 5.564], [2.261, 8.677, 6.018], [0.765, 8.012, 5.958], [7.013, 6.845, 9.994], [1.303, 0.606, 6.447], [10.314, 9.224, 5.347], [3.375, 8.757, 12.884], [5.412, 8.695, 6.241], [7.575, 3.194, 5.488], [2.668, 2.154, 11.426], [4.735, 9.162, 12.001], [4.823, 4.174, 10.193], [7.112, 7.104, 11.601], [8.06, 1.711, 11.244], [10.282, 4.123, 9.787], [4.936, 7.294, 6.983], [7.647, 5.669, 14.163], [10.464, 3.512, 11.284], [6.409, 2.52, 7.79], [6.594, 1.3, 8.852], [6.242, 6.45, 7.43], [2.313, 0.645, 11.898], [8.523, 5.543, 8.41], [9.929, 8.202, 11.291], [10.264, 0.127, 6.231], [7.938, 1.171, 9.703], [1.437, 3.113, 11.874], [7.957, 0.56, 12.359], [7.22, 5.801, 12.587], [5.813, 7.966, 12.014], [9.132, 2.937, 5.894], [0.816, 5.0, 5.818], [6.099, 10.469, 8.041], [2.271, 7.882, 10.179], [6.217, 2.586, 6.165], [9.75, 4.507, 8.284], [2.322, 6.219, 12.297], [9.269, 3.171, 7.499], [0.504, 5.069, 7.416], [4.152, 6.164, 6.107], [0.719, 6.55, 5.254], [4.313, 9.387, 10.434], [3.755, 4.588, 6.337], [2.77, 2.598, 9.841], [2.544, 9.824, 8.412], [3.454, 4.271, 7.901], [0.184, 6.771, 11.039], [7.463, 6.754, 8.423], [4.144, 2.527, 12.049], [9.959, 4.454, 12.484], [3.888, 0.28, 6.417], [4.923, 3.544, 5.839], [3.333, 8.722, 9.316], [9.679, 10.195, 7.694], [1.464, 7.668, 19.17], [2.671, 2.432, 21.794], [10.445, 2.423, 21.989], [4.075, 7.673, 22.284], [2.703, 0.674, 23.745], [7.955, 0.675, 23.745], [10.456, 3.96, 18.511], [7.249, 1.554, 15.105], [10.439, 5.92, 21.993], [7.949, 4.174, 23.76], [3.903, 5.873, 18.317], [3.971, 2.344, 18.194], [3.374, 0.713, 20.23], [9.336, 5.744, 18.262], [9.322, 4.17, 22.284], [2.699, 4.172, 23.754], [0.264, 0.668, 23.804], [3.219, 6.718, 15.891], [2.662, 5.917, 21.797], [6.607, 4.041, 19.831], [7.912, 5.918, 21.799], [7.823, 5.831, 19.634], [7.922, 2.434, 21.798], [10.445, 9.418, 21.985], [2.235, 3.162, 15.95], [9.188, 7.506, 20.121], [1.412, 2.422, 23.376], [7.952, 7.671, 23.75], [4.172, 0.64, 16.193], [5.51, 7.678, 23.814], [5.184, 7.519, 18.575], [2.342, 1.211, 16.593], [4.511, 9.48, 18.548], [9.138, 4.066, 20.146], [4.075, 4.174, 22.284], [6.664, 2.426, 23.381], [5.191, 9.422, 21.992], [6.459, 2.612, 17.501], [6.533, 0.776, 19.524], [8.998, 0.812, 20.22], [9.503, 9.494, 18.516], [3.882, 4.142, 20.093], [1.567, 0.5, 14.732], [0.26, 7.671, 23.809], [5.181, 4.124, 18.362], [5.515, 0.674, 23.806], [9.327, 7.669, 22.281], [5.508, 4.174, 23.813], [7.896, 9.655, 19.595], [4.081, 0.676, 22.28], [2.7, 7.671, 23.751], [6.659, 5.923, 23.384], [5.196, 2.427, 21.991], [7.809, 2.387, 19.582], [5.188, 5.926, 21.998], [2.753, 9.433, 19.522], [2.669, 9.421, 21.796], [2.437, 5.911, 19.668], [10.111, 7.69, 18.316], [9.623, 3.34, 15.302], [1.411, 9.418, 23.376], [1.958, 10.261, 17.93], [7.921, 9.421, 21.797], [2.609, 2.526, 19.704], [0.257, 4.17, 23.81], [9.332, 0.67, 22.279], [6.662, 9.423, 23.378], [4.546, 6.378, 13.883], [1.309, 4.232, 20.038], [1.408, 5.918, 23.38], [5.461, 7.827, 16.596], [5.469, 0.672, 17.683], [7.341, 8.412, 16.127], [1.413, 5.252, 17.698], [6.872, 6.804, 15.01], [4.559, 4.574, 16.292], [1.507, 8.311, 14.385], [0.216, 9.266, 12.252], [1.695, 9.892, 13.28], [1.58, 5.338, 14.677], [7.466, 9.376, 14.583], [10.381, 4.582, 14.243], [3.806, 7.608, 20.166], [2.713, 6.908, 14.008], [8.885, 2.813, 17.827], [6.985, 9.779, 17.462], [8.465, 7.952, 11.895], [9.229, 5.925, 14.44], [6.777, 7.792, 19.692], [7.875, 2.952, 16.024], [5.101, 6.237, 15.615], [6.877, 0.304, 13.768], [1.226, 2.329, 18.256], [8.89, 7.82, 16.638], [2.59, 4.842, 16.322], [7.169, 4.314, 14.951], [6.43, 5.813, 18.088]]}, "structure_after_r2SCAN": {"cell_angstrom": [10.5, 10.5, 29.0], "elements": "O Si O O Si O O O O O O O Si Si O O Si Si O O Si O O O O O O Si Si O Si Si O Si Si Si O Si O O O Si Si O O O O O Si Si O O Si Si O O O O O O Si O O O O Si O O O O Si O O O O Hf O O Hf O O O O O O O Hf O O O O O O Hf O O O O Hf O O O Hf Hf O O Hf Hf O O O O O O O O Hf O Hf O Hf Hf O Hf O Hf O Hf O Hf Hf O Hf O O Hf O Hf Hf O O Hf O Hf Ti O O O O O Nb O O Ti O Nb O O O O O Ti Ti Ti O O Ti O O", "tags": "1110101000100111000001001001111110110001010111110001001000010100101100101222221122111122212121221122121111222111111212221222212121112121222112111111111111111111111111111", "positions_angstrom": [[2.343, 5.246, 9.98], [1.724, 6.487, 10.789], [9.613, 2.187, 11.359], [10.174, 3.996, 5.186], [5.382, 2.854, 10.969], [6.128, 1.006, 5.664], [5.45, 1.574, 9.97], [4.032, 7.667, 8.287], [0.287, 7.834, 7.502], [8.171, 8.088, 7.852], [5.174, 10.498, 12.633], [9.475, 1.37, 5.577], [5.433, 10.312, 6.558], [3.374, 4.103, 9.472], [9.758, 8.84, 9.826], [6.929, 2.874, 11.536], [9.619, 8.668, 8.252], [2.504, 10.096, 6.82], [2.319, 4.42, 5.564], [2.261, 8.677, 6.018], [0.765, 8.012, 5.958], [6.969, 6.862, 9.97], [1.303, 0.606, 6.447], [10.314, 9.224, 5.347], [3.288, 8.763, 12.805], [5.412, 8.695, 6.241], [7.575, 3.194, 5.488], [2.708, 2.186, 11.416], [4.638, 9.146, 11.937], [4.872, 4.19, 10.159], [7.045, 7.107, 11.575], [8.1, 1.732, 11.181], [10.258, 4.138, 9.811], [4.936, 7.294, 6.983], [7.427, 5.709, 14.124], [10.487, 3.53, 11.317], [6.409, 2.52, 7.79], [6.594, 1.3, 8.852], [6.242, 6.45, 7.43], [2.335, 0.685, 11.873], [8.523, 5.543, 8.41], [9.88, 8.133, 11.258], [10.264, 0.127, 6.231], [7.985, 1.244, 9.629], [1.485, 3.164, 11.83], [7.924, 0.524, 12.212], [7.125, 5.768, 12.515], [5.762, 7.986, 12.003], [9.132, 2.937, 5.894], [0.816, 5.0, 5.818], [6.099, 10.469, 8.041], [2.205, 7.865, 10.124], [6.217, 2.586, 6.165], [9.75, 4.507, 8.284], [2.189, 6.299, 12.305], [9.269, 3.171, 7.499], [0.504, 5.069, 7.416], [4.152, 6.164, 6.107], [0.719, 6.55, 5.254], [4.287, 9.362, 10.369], [3.755, 4.588, 6.337], [2.831, 2.596, 9.825], [2.544, 9.824, 8.412], [3.454, 4.271, 7.901], [0.111, 6.705, 10.935], [7.463, 6.754, 8.423], [4.176, 2.591, 12.045], [10.0, 4.386, 12.604], [3.888, 0.28, 6.417], [4.923, 3.544, 5.839], [3.292, 8.696, 9.294], [9.679, 10.195, 7.694], [0.688, 7.761, 18.938], [1.786, 2.44, 21.512], [9.56, 2.432, 21.706], [3.19, 7.682, 22.002], [1.818, 0.684, 23.463], [7.07, 0.684, 23.463], [9.631, 4.06, 18.229], [6.717, 1.675, 14.882], [9.554, 5.929, 21.711], [7.064, 4.183, 23.477], [3.026, 5.758, 18.026], [3.019, 2.421, 17.835], [2.603, 0.744, 19.922], [8.434, 5.781, 17.949], [8.437, 4.179, 22.002], [1.814, 4.181, 23.472], [-0.62, 0.677, 23.521], [3.033, 6.788, 15.855], [1.778, 5.926, 21.514], [5.748, 4.086, 19.584], [7.028, 5.927, 21.516], [6.962, 5.841, 19.35], [7.037, 2.443, 21.516], [9.561, 9.427, 21.703], [1.234, 3.535, 15.529], [8.307, 7.472, 19.866], [0.528, 2.432, 23.094], [7.067, 7.68, 23.467], [3.42, 0.782, 15.887], [4.626, 7.687, 23.532], [4.335, 7.483, 18.154], [1.618, 1.464, 16.347], [3.71, 9.435, 18.112], [8.279, 4.113, 19.863], [3.19, 4.183, 22.001], [5.779, 2.435, 23.099], [4.307, 9.431, 21.71], [5.658, 2.56, 17.342], [5.652, 0.747, 19.275], [8.13, 0.835, 19.938], [8.739, 9.472, 18.377], [3.016, 4.11, 19.83], [0.935, 0.778, 14.444], [-0.624, 7.68, 23.526], [4.362, 4.039, 18.097], [4.63, 0.683, 23.524], [8.442, 7.678, 21.999], [4.623, 4.183, 23.53], [7.068, 9.655, 19.329], [3.196, 0.685, 21.998], [1.815, 7.68, 23.469], [5.774, 5.932, 23.102], [4.311, 2.436, 21.709], [6.925, 2.385, 19.35], [4.304, 5.935, 21.715], [1.988, 9.488, 19.17], [1.785, 9.43, 21.513], [1.598, 5.942, 19.409], [9.352, 7.677, 18.109], [9.017, 3.326, 15.307], [0.527, 9.427, 23.094], [1.241, 10.456, 17.625], [7.037, 9.43, 21.514], [1.726, 2.545, 19.431], [-0.627, 4.179, 23.528], [8.447, 0.679, 21.996], [5.777, 9.432, 23.096], [4.336, 6.33, 13.836], [0.443, 4.269, 19.767], [0.523, 5.927, 23.098], [5.14, 7.845, 16.316], [4.743, 0.639, 17.354], [6.921, 8.544, 15.866], [0.589, 5.434, 17.474], [6.625, 6.936, 14.782], [3.89, 4.474, 16.051], [1.637, 8.667, 14.556], [0.217, 9.141, 12.231], [1.534, 10.034, 13.249], [1.174, 5.812, 14.636], [7.209, 9.495, 14.361], [10.251, 4.464, 14.397], [3.018, 7.602, 19.833], [2.594, 7.103, 13.96], [8.08, 2.807, 17.666], [6.348, 9.922, 17.15], [8.424, 7.906, 11.892], [8.984, 5.77, 14.525], [5.908, 7.771, 19.281], [7.321, 3.004, 15.901], [4.949, 6.077, 15.516], [6.696, 0.423, 13.528], [0.39, 2.461, 17.915], [8.502, 7.978, 16.314], [2.042, 5.112, 16.217], [6.601, 4.54, 14.978], [5.567, 5.738, 17.697]]}, "run_times": ["melt and quench of 2 cells with the learned potential PET-MAD, 64 runs (169 atoms): 2,472 to 5,498 s each on 4 vCPUs (AMD EPYC, Intel Xeon).", "r²SCAN relaxation, 127 runs (169 atoms): 113 to 826 s each on 16 vCPUs (AMD EPYC, Intel Xeon).", "HSE06 single point, 4 runs (169 atoms): 507 to 950 s each on 16 vCPUs (AMD EPYC, Intel Xeon)."]}